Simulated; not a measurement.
{"formula": "Sr7H12Cl2", "space_group": "P-6", "property": "piezoelectric response", "method": {"name": "r²SCAN, from the Berry phases and stresses of strained cells, the Born charges and the vibrations at Γ, at 0 K", "program": "dft", "known_error": "In our tests of r²SCAN on three crystals like wurtzite, d₃₃ was 2 to 20% from the measured one, and a soft crystal's coefficients, or those whose electrons' and atoms' parts largely cancel, can be much further off."}, "notes": ["The H nuclei's zero-point motion is left out, and can change the response greatly where a hydrogen bond is short or a group of atoms turns easily.", "The coefficients are the independent ones of one domain, in Voigt's notation, with x along a and y in the plane of a and b. e is for a held strain, and d for a free crystal. Both change sign in the inverted crystal.", "The remaining notes are on the crystal's structure and ground state.", "The gap in r²SCAN is typically 20 to 30% too narrow, by our tests."], "values": {"largest_longitudinal_e_C_per_m2": 0.12, "largest_longitudinal_d_pC_per_N": 2.1, "largest_shear_d_pC_per_N": 4.3, "size_of_hydrostatic_d_pC_per_N": 0.0, "largest_longitudinal_g_mV_m_per_N": 26.1, "largest_thickness_coupling_k2_percent": 0.2, "largest_shear_thickness_coupling_k2_percent": 0.6, "largest_clamped_film_e31f_C_per_m2": 0.15, "largest_harvesting_figure_GPa": 0.28, "e_C_per_m2": {"e11": 0.1, "e22": 0.06}, "d_pC_per_N": {"d11": 1.8, "d22": 1.1}, "elastic_constants_GPa": {"C11": 77.6, "C12": 22.0, "C13": 20.8, "C33": 83.9, "C44": 29.6}}, "structure": {"cell": {"a": 9.962, "c": 3.933}, "sites": [["Sr", "1a", 0, 0, 0], ["Sr", "3j", 0.4123, 0.1077, 0], ["Sr", "3k", 0.1172, 0.7174, 0.5], ["H", "3j", 0.1188, 0.2766, 0], ["H", "3j", 0.4248, 0.3652, 0], ["H", "3k", 0.0489, 0.4396, 0.5], ["H", "3k", 0.2161, 0.113, 0.5], ["Cl", "1c", "1/3", "2/3", 0], ["Cl", "1f", "2/3", "1/3", 0.5]], "relaxed_in": "r²SCAN", "starting_structure": "a calculated one from the Materials Project"}, "ground_state": {"method": "r²SCAN", "program": "dft", "energy_above_hull_meV_per_atom": 0, "magnetic_order": "none"}, "notes_on_the_results": {"notes": ["The longitudinal e is largest in size along (x, y, z) = (0.65, 0.76, 0.00), at −0.12 C/m². Of that, 0.00 comes from the electrons with the atoms held, and −0.12 from the atoms' shifts.", "A plate's most nearly longitudinal thickness vibration has a coupling k² of up to 0.2%, with the plate's normal along (x, y, z) = (0.65, 0.76, 0.00). Along it, the static permittivity with the cell held is 9.2, and the stiffness against stretching is 78 GPa. A shear thickness vibration's k² is up to 0.6%, with the normal along (x, y, z) = (0.19, 0.98, 0.00). Its motion is along (x, y, z) = (0.98, −0.19, 0.00), with an e of 0.12 C/m² in size and a stiffness at zero field of 27.8 GPa. The static permittivity along that normal is 9.2.", "In a film that its substrate holds in the plane, the transverse coefficient e₃₁,f, which is the charge on its faces for a stretch in the plane, is up to 0.15 C/m² in size, with the film's normal along (x, y, z) = (0.65, 0.76, 0.00). With that normal, e₃₁,f is +0.15 C/m² for a stretch along (x, y, z) = (0.76, −0.65, 0.00), against +0.03 for one across that. Of the +0.15, 0.00 comes from the electrons with the atoms held, and +0.15 from the atoms' shifts. The harvesting figure e₃₁,f²/ε is up to 0.28 GPa, with the normal along (x, y, z) = (0.65, 0.76, 0.00), where the film's relative permittivity is 9.2.", "In size, the largest longitudinal d is 2.1 pC/N, along (x, y, z) = (0.65, 0.76, 0.00). The largest voltage coefficient g of a plate with electrodes on its faces, which is d over the free crystal's permittivity, both along its normal, is 26.1 mV m/N, along (x, y, z) = (0.65, 0.76, 0.00). The largest shear coefficient of any cut is 4.3 pC/N in size, with the field along (x, y, z) = (0.19, 0.98, 0.00), and the shear in a plane that contains the field. The crystal isn't polar, so an equal pressure on all sides gives no polarisation."]}, "run_times": {"this_property": ["r²SCAN DFPT Γ-point phonons, permittivity and Born charges with their ground state (21 atoms, 54 k-points, further k-points of its own for the field's response): 53 s on 16 vCPUs (AMD EPYC).", "r²SCAN single point with Berry-phase polarisation, 3 runs (21 atoms, 63 k-points): 13 to 15 s each on 4 vCPUs (AMD EPYC), summing to 42 s.", "r²SCAN single point with Berry-phase polarisation, 2 runs (21 atoms, 63 k-points): 9 to 11 s each on 16 vCPUs (AMD EPYC).", "Together these used 22 vCPU-minutes."]}}